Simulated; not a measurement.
{"formula": "LiPa2O5", "space_group": "C2/c", "property": "band gap", "method": {"name": "HSE06, without phonons or spin–orbit coupling", "program": "dft", "known_error": "We have no test on such magnets, and in our tests on four magnetic dioxides of actinides HSE06 missed the measured gap by 0.3 eV on average."}, "notes": ["The least direct gap is taken within one spin.", "HSE06 with spin–orbit coupling isn't set up here for magnets.", "Spin–orbit coupling, which is left out, splits a partly filled f shell, and may change this gap markedly.", "Coordinates of k are in the reciprocal axes of the conventional cell.", "The remaining notes are on the crystal's structure and ground state.", "Few compounds of Pa have been made, so a missing competing phase is likelier than usual.", "A partly filled 5f shell has several states in r²SCAN, and a calculation can end in one that is up to 0.1 eV per atom above the lowest, with another gap and another ranking of the magnetic orders.", "r²SCAN can give a metal moments that are too large, or that the real one lacks, and can choose the wrong order."], "caution": "The crystal's structure or ground state is in some doubt; see the notes after the results.", "structure": {"cell": {"a": 12.393, "b": 5.297, "c": 5.842, "beta": 95.97}, "sites": [["Li", "4c", 0.25, 0.25, 0], ["Pa", "8f", 0.108, 0.235, 0.5635], ["O", "4e", 0, 0.062, 0.25], ["O", "8f", 0.0883, 0.385, 0.914], ["O", "8f", 0.2197, 0.0705, 0.3264]], "relaxed_in": "r²SCAN", "starting_structure": "a calculated one from the Alexandria database"}, "values": {"band_gap_eV": 0.34, "gap_type": "indirect", "valence_top_at": "zone-boundary point k = (0.5, 0.5, 0)", "conduction_bottom_at": "Γ", "least_direct_gap_eV": 0.4, "least_direct_gap_at": "zone-boundary point k = (0.5, 0.5, 0)", "band_gap_with_spin_orbit_eV": null, "sizes_of_the_largest_moments_within_atomic_spheres_μB": {"Pa": 0.39}}, "ground_state": {"method": "r²SCAN", "program": "dft", "energy_above_hull_meV_per_atom": 55, "band_gap_eV": 0.0, "band_gap_with_spin_orbit_eV": 0.0, "magnetic_order": "ferromagnetic", "kind_of_order_is_decided_in_this_method": false}, "notes_on_the_results": {"notes": ["Both edges belong to the majority spin.", "The remaining notes are on the crystal's structure and ground state.", "The ground state's moments on protactinium are the spins alone, without the orbital moments that spin–orbit coupling brings. The real moments on protactinium, and their order, may be quite different, or they may vanish.", "The magnetic order is undecided, since the lowest states are too close to rank with confidence.", "r²SCAN puts the filled 5f levels of protactinium too high and the empty ones too low, which can close a gap, and then makes its magnetic order unreliable. Such salts are usually insulators, so the real crystal may well have a gap.", "Spin–orbit coupling takes the ground state's density of states at the Fermi level from 0.26 to 0.50 per eV per atom."]}, "run_times": {"this_property": ["HSE06 single point with band energies, 3 runs (16 atoms, 90 k-points, bands at 7 k-points, spin-polarised): 4.9 to 26 min each on 16 vCPUs, summing to 41 min.", "PBEsol+U single point, 2 runs (16 atoms, 15 k-points, spin-polarised): 9 to 12 s each on 4 vCPUs (AMD EPYC).", "PBEsol+U search for the lowest filling of the orbitals (16 atoms, 15 k-points, spin-polarised, light settings): 83 s on 4 vCPUs (AMD EPYC).", "Together these used 11 vCPU-hours."]}}